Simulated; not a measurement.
{"formula": "V4Mo2Ga3C3", "space_group": "C2/c", "property": "relaxed structure and formation energy", "method": {"name": "r²SCAN", "program": "dft", "known_error": "On alloys and other crystals with few anions or none in our tests, it missed measured formation enthalpies by 0.05 eV per atom and volumes by 1.5% on average. Its competing phases and elements may have used any of our builds. Put on one zero, their energies agreed within 0.13 meV per atom in nine of ten, but about one magnetic run in fifty ended in another state."}, "notes": ["A learned potential took the relaxation's first steps, and DFT finished it. No distortion of lower symmetry was looked for, except any that an order of spins or orbitals brings, so the crystal may be unstable against one.", "The hull is built from a list of measured and predicted phases of these elements, in the same method. Most of those were relaxed by a learned potential and then loosely by DFT, which in a few left the potential's cell as it was.", "In our tests the cohesive energies of 22 transition metals missed by 0.4 eV per atom on average, and a compound carries its elements' errors in proportion.", "The states at the Fermi level are averaged over about 0.1 eV.", "A label such as V1 counts that element's sites, in the structure's order.", "The formation energy is relative to bcc V, bcc Mo, α-Ga and graphite.", "Our list of phases has no other structure of this formula, so none was compared."], "values": {"formation_energy_eV_per_atom": -0.441, "energy_above_hull_meV_per_atom": 29, "cohesive_energy_eV_per_atom": 5.55, "band_gap_eV": 0.0, "states_at_fermi_level_per_eV_per_atom": 0.53, "unenhanced_sommerfeld_coefficient_mJ_per_K2_per_mol_of_atoms": 1.26, "density_g_per_cm3": 7.24, "volume_Å3_per_atom": 12.24, "magnetic_order": "none", "dimensions_of_bonding": 3, "is_polar": false, "nearest_neighbours_Å": {"V–C": 2.01, "Mo–C": 2.08, "V–Ga": 2.69}, "neighbours": {"V1 and V2": "3 C at 2.01 to 2.03 Å, 3 Ga at 2.69 to 2.70 Å, 5 V at 2.78 to 2.98 Å and 4 Mo at 2.83 to 2.98 Å", "Mo": "3 C (1 at 2.08 and 2 at 2.10 Å), 3 Ga (2 at 2.72 and 1 at 2.73 Å), 8 V (2 at 2.83, 2 at 2.95 and 4 at 2.98 Å) and 1 Mo at 2.87 Å", "Ga1 and Ga2": "4 V at 2.69 to 2.70 Å, 2 Mo at 2.72 to 2.73 Å and 6 Ga at 2.90 to 3.12 Å", "C1 and C2": "4 V at 2.01 to 2.03 Å and 2 Mo at 2.08 to 2.10 Å [CV₄Mo₂ octahedron, angles 86 to 95°]"}, "lowest_mixture_of_other_formulas": [{"formula": "V6C5", "space_group": "P3_112", "share_of_atoms": 0.458, "formation_energy_eV_per_atom": -0.662, "structure_is_from": "the Materials Project"}, {"formula": "MoGa2", "space_group": "Cmcm", "share_of_atoms": 0.275, "formation_energy_eV_per_atom": -0.184, "structure_is_from": "Alexandria"}, {"formula": "V2GaC", "space_group": "P6_3/mmc", "share_of_atoms": 0.167, "formation_energy_eV_per_atom": -0.586, "structure_is_from": "the Materials Project"}, {"formula": "Mo3Ga", "space_group": "Pm-3n", "share_of_atoms": 0.1, "formation_energy_eV_per_atom": -0.187, "structure_is_from": "the Materials Project"}], "energy_above_that_mixture_meV_per_atom": 29}, "structure": {"cell": {"a": 8.913, "b": 5.148, "c": 13.148, "beta": 103.04}, "sites": [["V", "8f", 0.1118, 0.0855, 0.0853], ["V", "8f", 0.2227, 0.0821, 0.4147], ["Mo", "8f", 0.0519, 0.418, 0.9093], ["Ga", "4e", 0, 0.933, 0.25], ["Ga", "8f", 0.1753, 0.4082, 0.2506], ["C", "4c", 0.25, 0.25, 0], ["C", "8f", 0.0862, 0.2414, 0.5]], "relaxed_in": "r²SCAN", "before_relaxation": {"source": "a calculated one from the Open Quantum Materials Database", "space_group": "C2/c", "cell": {"a": 8.956, "b": 5.171, "c": 13.244, "beta": 103.02}, "sites": [["V", "8f", 0.1117, 0.0856, 0.085], ["V", "8f", 0.2227, 0.0822, 0.415], ["Mo", "8f", 0.0522, 0.4177, 0.91], ["Ga", "4e", 0, 0.9313, 0.25], ["Ga", "8f", 0.1743, 0.4096, 0.2506], ["C", "4c", 0.25, 0.25, 0], ["C", "8f", 0.0862, 0.2415, 0.5]]}}, "notes_on_the_results": {"notes": ["Through its 3 C, each V shares edges with 2 V and 1 Mo, and corners with 5 V (V–C–V 93 to 180°) and 4 Mo. Through its 3 C, Mo shares edges with 2 V and 1 Mo, and corners with 8 V and 1 Mo (Mo–C–Mo 180°). That count leaves out Ga.", "No lower state came from starting with parallel or opposed spins."]}, "run_times": {"relaxation_and_ground_state": ["The learned potential PET-OMat, first guess at the structure, which DFT may not use (24 atoms): 13 s on 4 vCPUs (AMD EPYC).", "r²SCAN single point (24 atoms, 36 k-points, spin-polarised): 46 s on 4 vCPUs (Intel Xeon).", "r²SCAN single point, 11 runs: from 8 s (24 atoms, 120 k-points, light settings) to 46 s (24 atoms, 120 k-points, spin-polarised, light settings) on 16 vCPUs, summing to 4.1 min.", "r²SCAN relaxation, 2 runs (24 atoms): 24 s (147 k-points, 5 steps) and 28 s (300 k-points, 4 steps) on 16 vCPUs.", "r²SCAN single point with band energies (24 atoms, 192 k-points, bands at 219 k-points): 32 s on 16 vCPUs (AMD EPYC).", "Together these used 92 vCPU-minutes."]}}